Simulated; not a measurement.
{"formula": "BaRh2Al3", "space_group": "Cmcm", "property": "relaxed structure and formation energy", "method": {"name": "r²SCAN", "program": "dft", "known_error": "On alloys and other crystals with few anions or none in our tests, it missed measured formation enthalpies by 0.05 eV per atom and volumes by 1.5% on average. Its competing phases and elements may have used any of our builds. Put on one zero, their energies agreed within 0.13 meV per atom in nine of ten, but about one magnetic run in fifty ended in another state."}, "notes": ["A learned potential took the relaxation's first steps, and DFT finished it. No distortion of lower symmetry was looked for, except any that an order of spins or orbitals brings, so the crystal may be unstable against one.", "The hull is built from a list of measured and predicted phases of these elements, in the same method. Most of those were relaxed by a learned potential and then loosely by DFT, which in a few left the potential's cell as it was.", "In our tests the cohesive energies of 22 transition metals missed by 0.4 eV per atom on average, and a compound carries its elements' errors in proportion.", "The states at the Fermi level are averaged over about 0.1 eV.", "A label such as Al1 counts that element's sites, in the structure's order.", "The formation energy is relative to bcc Ba, fcc Rh and fcc Al.", "Our list of phases has no other structure of this formula, so none was compared."], "values": {"formation_energy_eV_per_atom": -0.798, "energy_above_hull_meV_per_atom": 67, "cohesive_energy_eV_per_atom": 4.75, "band_gap_eV": 0.0, "states_at_fermi_level_per_eV_per_atom": 0.43, "unenhanced_sommerfeld_coefficient_mJ_per_K2_per_mol_of_atoms": 1.02, "density_g_per_cm3": 5.97, "volume_Å3_per_atom": 19.64, "magnetic_order": "none", "dimensions_of_bonding": 3, "is_polar": false, "nearest_neighbours_Å": {"Rh–Al": 2.5, "Ba–Al": 3.31}, "neighbours": {"Ba": "11 Al at 3.31 to 3.68 Å and 2 Ba at 3.55 Å", "Rh": "6 Al (2 at 2.50 and 4 at 2.55 Å) and 2 Rh at 2.82 Å", "Al1": "4 Rh at 2.55 Å, 4 Al (2 at 2.75 and 2 at 3.03 Å) and 3 Ba (1 at 3.31 and 2 at 3.58 Å)", "Al2": "4 Rh (2 at 2.50 and 2 at 2.55 Å), 3 Al (1 at 2.75 and 2 at 2.99 Å) and 4 Ba (1 at 3.34, 1 at 3.60 and 2 at 3.68 Å)"}, "shortest_distances_of_other_pairs_Å": {"Ba–Rh": 3.71}, "lowest_mixture_of_other_formulas": [{"formula": "RhAl", "space_group": "Pm-3m", "share_of_atoms": 0.667, "formation_energy_eV_per_atom": -1.167, "structure_is_from": "the Materials Project"}, {"formula": "Ba4Al5", "space_group": "P6_3/mmc", "share_of_atoms": 0.3, "formation_energy_eV_per_atom": -0.292, "structure_is_from": "the Materials Project"}, {"formula": "Ba", "share_of_atoms": 0.033}], "energy_above_that_mixture_meV_per_atom": 67}, "structure": {"cell": {"a": 10.908, "b": 7.659, "c": 5.644}, "sites": [["Ba", "4c", 0, 0.1405, 0.25], ["Rh", "8e", 0.3125, 0, 0], ["Al", "4c", 0, 0.5727, 0.25], ["Al", "8g", 0.2085, 0.7753, 0.25]], "relaxed_in": "r²SCAN", "before_relaxation": {"source": "a calculated one from the Alexandria database", "space_group": "Cmcm", "cell": {"a": 10.901, "b": 7.737, "c": 5.688}, "sites": [["Ba", "4c", 0, 0.1428, 0.25], ["Rh", "8e", 0.3115, 0, 0], ["Al", "4c", 0, 0.571, 0.25], ["Al", "8g", 0.2074, 0.7761, 0.25]]}}, "notes_on_the_results": {"notes": ["No lower state came from starting with parallel or opposed spins."]}, "run_times": {"relaxation_and_ground_state": ["The learned potential PET-MAD, first guess at the structure, which DFT may not use (12 atoms): 14 s on 4 vCPUs (Intel Xeon).", "r²SCAN single point, 8 runs (12 atoms): from 10 s (192 k-points, light settings) to 21 s (160 k-points, spin-polarised, light settings) on 4 vCPUs (AMD EPYC), summing to 2.2 min.", "r²SCAN single point, 4 runs: from 10 s (12 atoms, 160 k-points, spin-polarised, light settings) to 18 s (24 atoms, 96 k-points, spin-polarised, light settings) on 16 vCPUs (AMD EPYC), summing to 56 s.", "r²SCAN relaxation (12 atoms, 180 k-points, 6 steps): 13 s on 16 vCPUs (AMD EPYC).", "r²SCAN single point with band energies (12 atoms, 192 k-points, bands at 172 k-points): 14 s on 16 vCPUs (AMD EPYC).", "Together these used 32 vCPU-minutes."]}}